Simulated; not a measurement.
{"formula": "Pd3Ga", "space_group": "I4/mcm", "property": "optical response and colour of a metal", "method": {"name": "r²SCAN", "program": "dft", "known_error": "In our tests on 21 metals, its reflectance near 633 nm missed the measured one by 4 percentage points in the median, but by 19 to 28 in copper, TiN and AuAl₂, and in an earlier test by 38 in VN."}, "notes": ["The spectrum is that of independent particles, without local fields or spin–orbit coupling. The free electrons' damping isn't calculated, but taken as 0.1 eV. The transitions between bands are smeared by 0.1 eV, and their lifetimes, which would smooth peaks and dips, are left out.", "A reflectance is a flat surface's at normal incidence, and the colour is that of its mirror reflection in daylight. They and ε are means over polarisations. The film is free-standing and has that mean ε, and the sunlight is AM1.5G. The sphere is far smaller than the wavelength, and a value for a range is a mean over photon energy.", "The lowest plasmon is taken as the first energy at which ε₁ rises through zero with an ε₂ under 2, or under 5 if that zero is sharp."], "structure": {"cell": {"a": 5.368, "c": 8.188}, "sites": [["Pd", "4a", 0, 0, 0.25], ["Pd", "8h", 0.1938, 0.6938, 0], ["Ga", "4b", 0, 0.5, 0.25]], "relaxed_in": "r²SCAN", "starting_structure": "a calculated one from the Alexandria database"}, "values": {"unscreened_plasma_energy_of_free_electrons_eV": 4.47, "polarisation_of_plasmon_and_onset": "none, as they are those of the mean ε", "lowest_plasmon_eV": null, "interband_onset_eV": null, "reflectance_percent": {"450 nm": 57, "550 nm": 62, "633 nm": 60, "650 nm": 59}, "permittivity_at_633_nm": {"ε1": -2.1, "ε2": 25}, "interband_ε2": {"0.5 eV": 49, "0.75 eV": 39, "1 eV": 32, "1.25 eV": 35, "1.5 eV": 28, "2 eV": 25, "3 eV": 11, "5 eV": 7.5}, "plasmonic_quality_−ε1/ε2_at_633_nm": 0.08, "colour_CIELAB": {"L*": 82, "a*": -3, "b*": 4, "C*": 5}, "sunlight_absorbed_by_an_opaque_piece_percent": 39, "daylight_through_a_10_nm_film_percent": 20, "width_of_hyperbolic_range_eV": 0.0, "absorption_of_a_small_sphere_in_water_um2_per_um3": {"400 to 700 nm": 17, "700 to 1350 nm": 4.7}, "mean_interband_ε2_from_800_to_2500_nm": 36}, "ground_state": {"method": "r²SCAN", "program": "dft", "energy_above_hull_meV_per_atom": 15, "magnetic_order": "none"}, "notes_on_the_results": {"notes": ["The mean ε₁ first rises through zero at 1.08 eV, but with an ε₂ of 33 that is too damped to count as a plasmon. The mean ε has no plasmon up to 24 eV.", "The mean ε₂ of the transitions between bands is already over 1 at 0.3 eV, the lowest energy that is looked at, so no onset is given.", "At 633 nm, by axis, ε is −5.7 + 23i across c and 5.1 + 29i along c. Depending on the polarisation, it reflects 61% across c and 57% along c, a contrast of 4 points.", "The absorption of a small sphere of it in water has no strong, clear peak between 0.5 and 5 eV, but rises to 66 μm² per μm³ by 5 eV. The sphere's plasmon needs ε₁ near −3.5 and a small ε₂.", "From 1.52 eV to 2.10 eV, ε₁ is negative for one polarisation and positive for another, and that is the widest of several such stretches. But to count as hyperbolic it has to be larger in size than ε₂ in both, and no such range is 0.05 eV wide. Within that stretch it comes nearest at 1.76 eV, where ε is −5.7 + 24i across c and 5.6 + 24i along c."]}, "run_times": {"this_property": ["r²SCAN single point with independent-particle optics (8 atoms, 8×8×8 k-mesh, 135 bands, k·p interpolation between the k-points): 51 s on 4 vCPUs (AMD EPYC)."]}}